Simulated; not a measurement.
{"title": "A matched pair for the selective deposition of HfO₂: HfCp₂Me₂, with Si(nPr)(OMe)₃ as the inhibitor, on Cu(111) and on HfO₂", "precursor": "HfCp₂Me₂ [bis(cyclopentadienyl)dimethylhafnium]", "inhibitor": "Si(nPr)(OMe)₃ [trimethoxy(propyl)silane]", "co-reactant": "H₂O [water]", "series": ["Selective deposition: each precursor, after Si(nPr)(OMe)₃ [trimethoxy(propyl)silane], on two surfaces. The first is bare Cu(111), and the second is amorphous HfO₂ with 6.7 OH per nm²", "Selective deposition: HfCp₂Me₂ [bis(cyclopentadienyl)dimethylhafnium], after each inhibitor, on two surfaces. The first is bare Cu(111), and the second is amorphous HfO₂ with 6.7 OH per nm²"], "method": "Plane-wave PAW DFT, on periodic slabs. Learned potentials quenched any glass and proposed the poses and paths, and r²SCAN+rVV10 refined the lowest, so it gives the structures, bond lengths and charges. The other functionals' energies are single points on those structures, with hybrids only where the slab has a gap. A lower pose or path may exist, and only a few sorts of first reaction were searched. On a layer those were up to three sorts at what is left of the surface, and one attack on the inhibitor.", "known_errors": "Such calculations failed our test of whether they predict a measured selectivity. A kinetic rule, which we fixed beforehand, turned their energies into a call of growth on one surface, on the other, or with no selectivity. It was right for 22 of 50 published cases (44%), where always saying “no selectivity” is right for 25. Of the 25 selective cases it got 6 and had 3 backwards, and it called 9 of the other 25 selective. Where all the functionals agreed it was right for 19 of 38. On 24 further cases it got 11, as does that same guess. This tests the slabs, the energies and that rule together, and says nothing of any one energy's accuracy. The simpler comparisons of rates that are given here weren't tested themselves, and neither they nor the methods' agreement should be read as a forecast of whether or where a film grows. Each surface is one small, ideal patch, which is taken to stay as it is. A rate is that of the most reactive site that was found, however scarce, so a face with few such sites can seem as reactive as one with many. Steps, grain boundaries, dirt, later reactions, the precursor's decomposition in the gas and the growth of nuclei are left out, so a ratio of first steps' rates isn't a film's selectivity. This method's transition states missed our check against measurements: r²SCAN+rVV10 put 18 of 19, mostly of small molecules on silicon and metals, lower against the gas than experiments do, and was off by 0.38 eV on average (76% of their mean size, or 3.7 decades in a rate at 250 °C), and rev-vdW-DF2 by 0.30 eV (59%). A second check judged r²SCAN+rVV10's mean errors by pass marks that we fixed beforehand. Its measurements are mostly of small molecules, and its desorptions mostly of weakly bound ones, near 200 K. The 55 free-energy barriers to desorption from metals were 22% off, mostly too high, which passes, but is no better than guessing one value for all (rev-vdW-DF2 was 30% off, mostly too low, and misses). Without Au and Ag r²SCAN+rVV10's error is 32%, which would miss. The 31 on bare oxides and graphite were 18% off, which passes (rev-vdW-DF2 was 29% off, and misses). The 20 prefactors of desorption were 1.5 decades off, mostly too high, which only just passes, but is no better than guessing one value for all. The 16 free-energy barriers to a first reaction on metals were 26% off, mostly too low, which misses (rev-vdW-DF2 was 26% off, mostly too low, and misses). The 14 free-energy barriers to a layer's decomposition on metals were 51% off, mostly too high, which misses, and is no better than guessing one value for all (rev-vdW-DF2 was 50% off, and misses). The worst was four times too high, in a perfect layer that left its fragments no free site, and 3 more layers gave no value. The 10 chances that a precursor reacts at a collision were 4.2 decades off, too high in 8, which misses, and is no better than guessing one value for all (rev-vdW-DF2 was 4.0 decades off, too high in 8, and misses). About half of those references are our estimates from the dose that saturates a face, whereas the calculation is for its best site. The 12 chances that H₂ or CH₄ reacts at a collision with a metal were 1.6 decades off, too high in 12, which passes (rev-vdW-DF2 was 1.0 decades off, too high in 10, and passes). The 43 full layers' densities were 27% off, which misses. On metals the outcome was right for 42 of 43 molecules that react on heating, and 18 of 27 that leave whole, which misses. Another 5 of its slowest cases hadn't ended. No rate was checked for a precursor of Mo, Ru or Hf, on a native oxide, or for any precursor on a layer.", "definitions": "Energies are electronic ones, in eV, with no zero-point term. A binding energy, a top and a reaction energy count from the surface and the molecule apart, and are negative where they lie lower. A reaction's top is its highest saddle, or what stands in for one, and its products may lie higher still. Its barrier is that top above the whole molecule's bound state, as it's given. No barrier was searched between that state and the gas or a path's start, so the desorption barrier is taken as the binding's size. A reaction's values are those of the site where its path was followed, and its product may lie lower at another. A table of the fastest reaction's rates takes each method's own fastest at each temperature. But on a layer each reaction's way in from the gas was followed too, and gives the top where it's the harder step. A layer's loss counts from the intact layer, with any co-reactant apart. It's that of one of the better-held molecules, so a weaker one may go sooner, and the last ones later. A method that has no value for it is given r²SCAN+rVV10's in the fates. Those and the uptakes are a freshly dosed layer's, before any co-reactant. A star marks what is bound to the surface, and ·H a molecule or ligand that has taken up a hydrogen.", "rates": {"about": "Rates are by transition-state theory, from each named method's energies on r²SCAN+rVV10's structures, with a value for each temperature. The spread is the range of the methods' logarithms. rev-vdW-DF2 and optB88-vdW are close kin, so their agreement shows little. Gases are ideal, with their translation, rigid rotation, symmetry number and spin. Calculated vibrations are r²SCAN+rVV10's harmonic ones, of the whole molecule and of the surface's light atoms that it engages. A small imaginary one counts as real, and any under 50 cm⁻¹ is raised to that. Estimated vibrations come from a rule of ours, which turns a gas's rigid motions into soft vibrations and is fitted to calculated ones, so their prefactors are only typical ones. On 919 calculated states, most of them outside that fit, it misses the free energy's thermal part by 12% on average (about 13-fold in a rate at 280 °C), and by far more with bulky ligands, so it's shifted to match a like calculated state where there is one. For a bulky precursor that is bonded or reacting on an insulator's layer, that shift instead comes from fits of ours to how tightly its structure is held, made on about 4,000 calculated states. With each face left out in turn, they miss those states' thermal part by 5% on average (about threefold in a rate at 250 °C). They're less sure in the most crowded states, and at a top that is no saddle. Every site is taken to cover 0.2 nm², to match the calculated one, to ignore its neighbours and to trap each molecule that strikes it while it's empty. Desorption follows from that by detailed balance. “At once” marks a constant over kT/h, about 10¹³ s⁻¹, where this theory fails and no spread is given. A reaction's rate is how fast an unreacted site is converted for good, if that were its only reaction. A product can fall back until its by-product leaves, or until a further step uses it up, which is assumed to take a second. Only the time that a site spends unreacted is counted, so a rate can exceed that step's. A layer's group that leaves as a molecule counts as lost only once it's in the gas. An H atom that splits off an arriving molecule on a metal is assumed not to return. The rate includes the wait for a molecule, so it can't exceed the collisions, and methods that all reach that limit may still differ on the barrier. Tunnelling, other conformers and a weakly bound molecule's free gliding are left out, so the spread isn't the whole error. These are single steps on an ideal face, and not rates of growth.", "celsius": [150, 250, 350], "pressures_Pa": {"precursor": 10, "inhibitor": 100, "co-reactant": 100}}, "surfaces": {"Cu(111)": {"is": "bare Cu(111)", "work_function_eV": {"r²SCAN+rVV10": 4.93}}, "HfO₂": {"is": "amorphous HfO₂ with 6.7 OH per nm²", "note": "This is one patch of 1.2 nm² of one glass, whose sites differ from each other and from other patches'.", "slab's_band_edges_from_the_vacuum_eV": {"r²SCAN+rVV10": {"highest_filled": -5.69, "lowest_empty": -1.4}, "HSE06-D3(BJ)": {"highest_filled": -6.39, "lowest_empty": -1.07}}}}, "precursor_on_the_clean_surfaces": {"Cu(111)": {"cell": "0.88 nm², 64 atoms before the gas, 4×4 k-points and 510 eV", "whole_molecule": {"shortest_distances_Å": {"its H to the face's Cu": 1.99}, "bader_charge_of_the_bound_molecule_e": 0.03, "binding_energy_eV": {"r²SCAN+rVV10": -0.93, "rev-vdW-DF2": -0.69, "optB88-vdW": -0.87, "spread": "0.24 eV (26%)"}, "vibrations": "calculated", "desorption": {"log10_prefactor_per_second_at_250_C": 17.3, "log10_rate_constant_per_second": {"r²SCAN+rVV10": [7.1, 9.0, 10.4], "rev-vdW-DF2": [9.9, 11.3, 12.3], "optB88-vdW": [7.8, 9.7, 10.9], "spread": [2.8, 2.3, 1.9]}}}, "fastest_reaction_by_r²SCAN+rVV10_at_250_C": {"equation": "HfCp₂Me₂ → C₁₂H₁₅Hf* + H*, by C–H scission", "doubts": ["Some of these results are doubtful; see the notes after them."], "sort": "scission of one of its C–H bonds", "lengths_at_its_top_Å": {"C–H, parting": 1.7}, "bader_charge_of_the_gas's_atoms_at_its_end_e": -0.74, "reaction_energy_eV": {"r²SCAN+rVV10": -0.82, "rev-vdW-DF2": -0.26, "optB88-vdW": -0.34, "spread": "0.56 eV (68%)"}, "vibrations": "calculated", "log10_prefactor_per_second_at_250_C": 12.9, "notes_on_the_results": {"doubts": ["By r²SCAN+rVV10 at 250 °C its H could return within a second, so its rate holds only if that H is carried off.", "Its reaction energy is that of a lower form of the product, to which no way was calculated."]}}, "other_reactions": [{"equation": "HfCp₂Me₂ → HfC₁₁H₁₃* + CH₃*", "doubts": ["Some of these results are doubtful; see the notes after them."], "r²SCAN+rVV10": {"reaction_energy_eV": -0.92}, "notes_on_the_results": {"doubts": ["Its top is a constrained structure, and no saddle.", "At 250 °C its product mostly falls back.", "On its path the molecule comes near its periodic image, so the values include that contact."]}}, {"equation": "HfCp₂Me₂ → Hf(C₅H₅)₂Me* + Me*", "doubts": ["Its top is the highest structure on the lowest way through all that DFT's search calculated, and may be no true saddle.", "Some of these results are doubtful; see the notes after them."], "r²SCAN+rVV10": {"reaction_energy_eV": -0.95}, "notes_on_the_results": {"doubts": ["At 250 °C its product mostly falls back.", "Its top has no imaginary vibration among the atoms that were moved, so it's very flat, or needs more of the face to move."]}}, {"equation": "HfCp₂Me₂ → Hf(C₅H₅)Me₂* + C₅H₅*", "doubts": ["Some of these results are doubtful; see the notes after them."], "r²SCAN+rVV10": {"reaction_energy_eV": -0.96}, "notes_on_the_results": {"doubts": ["At 250 °C its product mostly falls back.", "On its path the molecule comes near its periodic image, so the values include that contact."]}}]}}, "inhibitor_on_the_clean_surfaces": {"Cu(111)": {"whole_molecule": {"shortest_distances_Å": {"its O to the face's Cu": 2.24}, "bader_charge_of_the_bound_molecule_e": -0.05, "binding_energy_eV": {"r²SCAN+rVV10": -1.28, "rev-vdW-DF2": -0.89, "optB88-vdW": -1.09, "spread": "0.39 eV (30%)"}, "vibrations": "calculated", "desorption": {"log10_prefactor_per_second_at_250_C": 18.7, "log10_rate_constant_per_second": {"r²SCAN+rVV10": [4.3, 7.1, 8.9], "rev-vdW-DF2": [9.0, 10.9, 12.1], "optB88-vdW": [6.6, 8.9, 10.5], "spread": [4.7, 3.8, 3.2]}}}, "fastest_reaction_by_r²SCAN+rVV10_at_250_C": {"equation": "Si(nPr)(OMe)₃ → C₆H₁₅O₃Si* + H*, by C–H scission", "doubts": ["Some of these results are doubtful; see the notes after them."], "sort": "scission of one of its C–H bonds", "lengths_at_its_top_Å": {"C–H, parting": 1.71}, "bader_charge_of_the_gas's_atoms_at_its_end_e": -0.66, "reaction_energy_eV": {"r²SCAN+rVV10": -0.72, "rev-vdW-DF2": -0.12, "optB88-vdW": -0.22, "spread": "0.60 eV (83%)"}, "vibrations": "calculated and estimated", "log10_prefactor_per_second_at_250_C": 12.2, "notes_on_the_results": {"doubts": ["By r²SCAN+rVV10 at 250 °C its H could return within a second, so its rate holds only if that H is carried off.", "Its reaction energy is that of a lower form of the product, to which no way was calculated."]}}, "other_reactions": [{"equation": "Si(nPr)(OMe)₃ → Si(nPr)(OMe)₂* + OMe*", "doubts": ["Some of these results are doubtful; see the notes after them."], "r²SCAN+rVV10": {"reaction_energy_eV": -0.55}, "notes_on_the_results": {"doubts": ["At 250 °C its product mostly falls back.", "Its reaction energy is that of a lower form of the product, to which no way was calculated."]}}]}, "HfO₂": {"whole_molecule": {"shortest_distances_Å": {"its O to the face's Hf": 2.37, "its O to the face's H": 1.99}, "bader_charge_of_the_bound_molecule_e": 0.01, "binding_energy_eV": {"r²SCAN+rVV10": -1.54, "rev-vdW-DF2": -1.2, "optB88-vdW": -1.58, "HSE06-D3(BJ)": -1.63, "ωB97M-V": -1.67, "spread": "0.47 eV (31%)"}, "vibrations": "calculated", "desorption": {"log10_prefactor_per_second_at_250_C": 20.7, "log10_rate_constant_per_second": {"r²SCAN+rVV10": [3.7, 7.0, 9.2], "rev-vdW-DF2": [7.8, 10.3, 12.0], "optB88-vdW": [3.3, 6.7, 8.9], "HSE06-D3(BJ)": [2.7, 6.2, 8.5], "ωB97M-V": [2.2, 5.7, 8.1], "spread": [5.6, 4.6, 3.9]}}}, "fastest_reaction_by_r²SCAN+rVV10_at_250_C": {"equation": "O–H* + Si(nPr)(OMe)₃ → O–Si(nPr)(OMe)₂* + MeOH", "sort": "exchange of its OMe with the face's O–H", "lengths_at_its_top_Å": {"O–H, parting": 1.24, "Si–O, parting": 1.88, "H–O, forming": 1.19, "Si–O, forming": 1.64}, "reaction_energy_with_the_by_product_in_the_gas_eV": {"r²SCAN+rVV10": -0.8, "rev-vdW-DF2": -0.69, "optB88-vdW": -0.84, "HSE06-D3(BJ)": -0.94, "ωB97M-V": -0.83, "spread": "0.25 eV (31%)"}, "the_same_with_the_product_settled_to_a_lower_form_which_the_rates_do_not_use_eV": {"r²SCAN+rVV10": -1.09, "rev-vdW-DF2": -0.87, "optB88-vdW": -1.13, "HSE06-D3(BJ)": -1.22, "ωB97M-V": -1.2, "spread": "0.35 eV (32%)"}, "desorption_barrier_of_the_by_product_eV": {"r²SCAN+rVV10": 1.14, "rev-vdW-DF2": 1.02, "optB88-vdW": 1.12, "HSE06-D3(BJ)": 1.05, "ωB97M-V": 1.12, "spread": "0.12 eV (11%)"}, "vibrations": "calculated", "log10_prefactor_per_second_at_250_C": 10.9}, "other_reactions": [{"equation": "Si(nPr)(OMe)₃ → Si(nPr)(OMe)₂* + OMe*, with further changes of bonds", "r²SCAN+rVV10": {"reaction_energy_eV": -1.93}, "notes_on_the_results": {"doubts": ["At 250 °C its product mostly falls back.", "Bonds other than its own changed too, and the energies include that.", "A path with a saddle 0.19 eV lower was passed over, for its poorer product or its other stages."]}}]}}, "inhibitor_layers": {"Cu(111)": {"form": "a layer of SiC₆H₁₅O₃ from Si(nPr)(OMe)₃, held by C–Cu and O–Cu bonds (Si(nPr)(OMe)₃ → SiC₆H₁₅O₃* + ½ H₂)", "molecules_in_the_cell": 3, "molecules_per_nm2": 2.0, "height_Å": 6.2, "bonds_to_the_face": {"C–Cu": {"for_each_molecule": 1.0, "mean_Å": 2.05}}, "share_of_the_face_hidden_from_above": 0.94, "widest_opening_from_above_Å": 1.5, "widest_opening_with_one_missing_Å": 4.8, "energy_of_adding_the_first_eV": {"r²SCAN+rVV10": -0.35, "rev-vdW-DF2": 0.07, "optB88-vdW": -0.09, "spread": "0.42 eV (120%)"}, "notes_on_the_results": {"doubts": ["By r²SCAN+rVV10 this form wouldn't be taken up in 100 s at 100 Pa and then stay for a second, between 100 and 300 °C, so the layer may not form.", "At 200 °C, with the inhibitor at 100 Pa and what it gives off at 0.1 Pa, this layer's free energy is about 1.4 eV a cell above that of the clean face, by r²SCAN+rVV10 and a lone molecule's thermal terms. So it would fill only with more of the inhibitor, or less of that gas."]}}, "HfO₂": {"form": "a layer of SiC₅H₁₃O₂ from Si(nPr)(OMe)₃, held by Si–O bonds, in place of some of the face's H (Si(nPr)(OMe)₃ + H* → SiC₅H₁₃O₂* + CH₄O)", "molecules_in_the_cell": 3, "molecules_per_nm2": 2.5, "height_Å": 4.5, "bonds_to_the_face": {"Si–O": {"for_each_molecule": 1.0, "mean_Å": 1.61}, "O–Hf": {"for_each_molecule": 0.7, "mean_Å": 2.52}}, "hydrogen_bonds": {"the face's O–H to its O": {"for_each_molecule": 0.7, "mean_Å": 1.82}}, "share_of_the_face_hidden_from_above": 0.96, "widest_opening_from_above_Å": 1.4, "widest_opening_with_one_missing_Å": 4.1, "face's_protons_left_in_the_cell": {"O–H": 5}, "energy_of_adding_the_first_eV": {"r²SCAN+rVV10": -1.0, "rev-vdW-DF2": -0.85, "optB88-vdW": -1.1, "HSE06-D3(BJ)": -1.19, "ωB97M-V": -1.07, "spread": "0.34 eV (34%)"}, "loss_by_heat": {"equation": "C₅H₁₃O₃Si* + H* → C₅H₁₄O₃Si", "doubts": ["Some of these results are doubtful; see the notes after them."], "note": "In r²SCAN+rVV10 its top is crossed far faster than this, and the rate is set by the escape of what leaves.", "reaction_energy_with_the_by_product_adsorbed_eV": {"r²SCAN+rVV10": 1.12, "rev-vdW-DF2": 0.99, "optB88-vdW": 1.06, "HSE06-D3(BJ)": 1.07, "ωB97M-V": 1.21, "spread": "0.22 eV (20%)"}, "reaction_energy_with_the_by_product_in_the_gas_eV": {"r²SCAN+rVV10": 2.25, "rev-vdW-DF2": 1.91, "optB88-vdW": 2.3, "HSE06-D3(BJ)": 2.2, "ωB97M-V": 2.36, "spread": "0.45 eV (20%)"}, "vibrations": "calculated", "log10_rate_per_molecule_per_second": {"r²SCAN+rVV10": [-3.9, 1.1, 4.4], "rev-vdW-DF2": [0.2, 4.3, 6.5], "optB88-vdW": [-4.5, 0.5, 3.9], "HSE06-D3(BJ)": [-3.2, 1.6, 4.8], "ωB97M-V": [-5.2, 0.0, 3.4], "spread": [5.4, 4.3, 3.1]}, "notes_on_the_results": {"doubts": ["A stretch of its way has no located saddle, and a higher one may lie there.", "The layer is crowded, in that its weakest molecule gains 0.5 eV less than a lone one in r²SCAN+rVV10. Any one molecule's loss can relieve that, so a fast loss may only thin the layer."]}}, "loss_by_H₂O": {"equation": "C₅H₁₃O₃Si* + H₂O → C₅H₁₄O₃Si + OH*", "doubts": ["Some of these results are doubtful; see the notes after them."], "reaction_energy_with_the_by_product_in_the_gas_eV": {"r²SCAN+rVV10": 0.92, "rev-vdW-DF2": 0.76, "optB88-vdW": 1.06, "HSE06-D3(BJ)": 0.99, "ωB97M-V": 1.02, "spread": "0.30 eV (33%)"}, "vibrations": "calculated", "log10_rate_per_molecule_per_second": {"r²SCAN+rVV10": [-0.5, -0.1, 0.2], "rev-vdW-DF2": [-1.5, -0.9, -0.6], "optB88-vdW": [-1.6, -0.5, -0.2], "HSE06-D3(BJ)": [-1.9, -1.3, -0.9], "ωB97M-V": [-1.8, -1.2, -0.7], "spread": [1.4, 1.2, 1.1]}, "notes_on_the_results": {"doubts": ["The layer is crowded, in that its weakest molecule gains 0.5 eV less than a lone one in r²SCAN+rVV10. Any one molecule's loss can relieve that, so a fast loss may only thin the layer."]}}}}, "precursor_on_a_full_layer": {"Cu(111)": "It wasn't calculated, since this layer isn't shown to stay at any of these temperatures, by any of the methods.", "HfO₂": {"note": "These take the layer as given, though r²SCAN+rVV10 doesn't show it to stay at 250 or 350 °C.", "not_searched": ["The clean face's reaction HfCp₂Me₂ → Hf(C₅H₅)₂Me* + Me* wasn't searched here.", "The products of an attack at the O that anchors the inhibitor, with a ligand going to the face's Hf didn't keep their bonds as DFT relaxed them."], "whole_molecule": {"shortest_distances_Å": {"its H to an inhibitor's H": 2.21}, "height_of_its_Hf_above_the_undisturbed_layer's_highest_heavy_atom_Å": 1.9, "bader_charge_of_the_bound_molecule_e": -0.01, "binding_energy_eV": {"r²SCAN+rVV10": -0.66, "rev-vdW-DF2": -0.6, "optB88-vdW": -0.89, "HSE06-D3(BJ)": -0.73, "ωB97M-V": -0.79, "spread": "0.29 eV (44%)"}, "vibrations": "estimated", "desorption": {"log10_prefactor_per_second_at_250_C": 17.8, "log10_rate_constant_per_second": {"r²SCAN+rVV10": [11.2, 12.5, "at once"], "rev-vdW-DF2": [11.9, "at once", "at once"], "optB88-vdW": [8.5, 10.3, 11.5], "HSE06-D3(BJ)": [10.4, 11.9, 12.8], "ωB97M-V": [9.7, 11.3, 12.3], "spread": [3.4, null, null]}}}}}, "precursor_on_a_layer_with_one_molecule_missing": {"Cu(111)": "It wasn't calculated, since this layer isn't shown to stay at any of these temperatures, by any of the methods.", "HfO₂": {"note": "These take the layer as given, though r²SCAN+rVV10 doesn't show it to stay at 250 or 350 °C.", "not_searched": ["The clean face's reaction HfCp₂Me₂ → Hf(C₅H₅)₂Me* + Me* wasn't searched here."], "whole_molecule": {"shortest_distances_Å": {"its H to the face's O": 2.3}, "height_of_its_Hf_above_the_undisturbed_layer's_highest_heavy_atom_Å": 0.6, "bader_charge_of_the_bound_molecule_e": 0.0, "binding_energy_eV": {"r²SCAN+rVV10": -1.04, "rev-vdW-DF2": -0.91, "optB88-vdW": -1.27, "HSE06-D3(BJ)": -1.15, "ωB97M-V": -1.19, "spread": "0.36 eV (35%)"}, "vibrations": "estimated", "desorption": {"log10_prefactor_per_second_at_250_C": 17.8, "log10_rate_constant_per_second": {"r²SCAN+rVV10": [6.7, 8.9, 10.3], "rev-vdW-DF2": [8.2, 10.1, 11.3], "optB88-vdW": [4.0, 6.6, 8.4], "HSE06-D3(BJ)": [5.5, 7.8, 9.4], "ωB97M-V": [4.9, 7.4, 9.1], "spread": [4.2, 3.5, 2.9]}}}, "fastest_reaction_by_r²SCAN+rVV10_at_250_C": {"equation": "O–H* + HfCp₂Me₂ → O–Hf(C₅H₅)₂Me* + CH₄", "doubts": ["Some of these results are doubtful; see the notes after them."], "sort": "exchange of its Me with the face's O–H", "lengths_at_its_top_Å": {"O–H, parting": 1.09, "Hf–C, parting": 2.68, "H–C, forming": 1.5, "Hf–O, forming": 2.16}, "reaction_energy_with_the_by_product_in_the_gas_eV": {"r²SCAN+rVV10": -1.69, "rev-vdW-DF2": -1.59, "optB88-vdW": -2.02, "HSE06-D3(BJ)": -1.72, "ωB97M-V": -1.79, "spread": "0.43 eV (25%)"}, "desorption_barrier_of_the_by_product_eV": "The products lie under 0.1 eV higher apart than where the path ended, which may be a strained state.", "vibrations": "calculated and estimated", "log10_prefactor_per_second_at_250_C": 11.5, "notes_on_the_results": {"doubts": ["Other bonds changed too, or an inhibitor was pushed up, and the energies include that."]}}, "other_reactions": [{"equation": "O–[C₅H₁₃O₂Si]* + HfCp₂Me₂ → O–Hf(C₅H₅)₂Me* + [C₅H₁₃O₂Si]Me*, where the inhibitor's group is in square brackets", "doubts": ["Some of these results are doubtful; see the notes after them."], "r²SCAN+rVV10": {"reaction_energy_eV": -0.24}, "notes_on_the_results": {"doubts": ["Its saddle wasn't followed down to the reactants and the products.", "Other bonds changed too, or an inhibitor was pushed up, and the energies include that."]}}]}}, "comparison": {"about": "These are calculated steps on ideal slabs, and no forecast of whether or where a film grows, even where the methods agree. A rule that we built on such steps called 22 of 50 published cases of selective deposition rightly (44%), where always saying “no selectivity” gets 25. What follows comes from the same states as the rates above. The precursor's uptake is how often an empty site gains it for at least a second. Where the bound molecule stays that long, every collision is assumed to count, less any that a calculated saddle before that state turns back. Otherwise it's the collisions times the chance of its likeliest reaction that leaves its central atom there. It has a range where a product can fall back or carry that atom off, or where the whole molecule, if it ignored its neighbours, would fill most sites but leaves within a second, as the further step that uses that state up takes a second or no time. Where r²SCAN+rVV10 has a by-product leave within that second, its calculated exit is the further step, and gives no range. By our own criterion the inhibitor stays where a lone molecule takes the layer's form within 100 s at 100 Pa, and then can't return to the gas within a second. A form that loses an H to a metal, or an acidic one to a bare metallic nitride's N or a metal's adsorbed O (whose hop to the metal is assumed), stays instead unless it's over 0.2 eV uphill in free energy, with that H adsorbed or gone as H₂ at 0.1 Pa, and always where we lack the H's energy. The layer is then taken to be complete, unless heat removes one of its molecules, or takes one over the top of a scission on a metal (other than a β hydrogen's), within a second, which may only thin it, and the precursor then has no rate. Nor has it where a form that wouldn't last crosses such a top, or loses one of two fragments other than H, sooner than it returns to the gas. Otherwise, where no form stays the surface is taken to be clean, though a few molecules may still break there, and where only another form does, whose layer wasn't calculated, the precursor has no rate. A layer is full by our own cut-off on what a further molecule gains, and a missing molecule's site is as it was before the inhibitor came. Further bonds, cross-links and reactions of a molecule's leftover ligands are left out, and only a few sorts of loss were searched. A form that has given off a by-product is assumed not to return, though on a hydroxylated oxide it might, by taking a neighbouring OH's proton.", "the_inhibitor's_fate": {"Cu(111)": {"r²SCAN+rVV10": ["doesn't stay", "doesn't stay", "doesn't stay"], "rev-vdW-DF2": ["doesn't stay", "doesn't stay", "doesn't stay"], "optB88-vdW": ["doesn't stay", "doesn't stay", "doesn't stay"]}, "HfO₂": {"r²SCAN+rVV10": ["stays", "thins or decomposes", "thins or decomposes"], "rev-vdW-DF2": ["thins or decomposes", "thins or decomposes", "thins or decomposes"], "optB88-vdW": ["stays", "thins or decomposes", "thins or decomposes"], "HSE06-D3(BJ)": ["stays", "thins or decomposes", "thins or decomposes"], "ωB97M-V": ["stays", "stays", "thins or decomposes"]}}, "log10_of_the_precursor's_uptake_on_Cu(111)_over_that_on_HfO₂": {"without the inhibitor": {"r²SCAN+rVV10": ["-4.5 to -0.5", "-3.2 to -0.3", "-2.4 to -0.1"], "rev-vdW-DF2": ["-6.7 to -3.0", "-5.1 to -2.3", "-3.9 to -1.8"], "optB88-vdW": ["-9.4 to -4.0", "-6.0 to -3.1", "-4.7 to -2.5"], "spread": [4.9, 2.8, 2.4]}}, "at_250_C": {"the inhibitor": "By r²SCAN+rVV10, on Cu(111) the inhibitor doesn't stay, and on HfO₂ it thins or decomposes. On HfO₂ heat removes a better-held molecule of the layer in very roughly 10^-1 s (C₅H₁₃O₃Si* + H* → C₅H₁₄O₃Si, +2.2 eV), which may only thin it, as it's crowded. What that leaves can differ from the calculated gap. On HfO₂ H₂O removes a better-held molecule of the layer in about 10^0 s (C₅H₁₃O₃Si* + H₂O → C₅H₁₄O₃Si + OH*, +0.9 eV), which may only thin it, as it's crowded. What that leaves can differ from the calculated gap. By ωB97M-V, on HfO₂ it stays.", "without the inhibitor": "By r²SCAN+rVV10, on Cu(111) the precursor is taken up by reacting (HfCp₂Me₂ → C₁₂H₁₅Hf* + H*, by C–H scission), at about 10^-2 s⁻¹, or at very roughly 10^1 s⁻¹ if the product of another path (HfCp₂Me₂ → Hf(C₅H₅)₂Me* + Me*), which can fall back, is used up at once. On Cu(111) that holds only if the H that it loses doesn't return, which is unlikely unless it reacts further, as the step is uphill in free energy even with that H gone as H₂. On HfO₂ the precursor is taken up by reacting (O–H* + HfCp₂Me₂ → O–Hf(C₅H₅)₂Me* + CH₄), at about 10^1 s⁻¹. Its calculated uptake is left undecided between the two by r²SCAN+rVV10, but at least tenfold faster on HfO₂ by rev-vdW-DF2 and optB88-vdW."}}}